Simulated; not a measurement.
{"formula": "Cs2CaPuCl6", "space_group": "Fm-3m", "property": "magnetic ground state among collinear orders", "method": {"name": "r²SCAN+U (U = 1 eV on Pu)", "program": "dft", "known_error": "Our tests don't give its error for the magnetic order of a compound of Np or Pu, and it can choose the wrong order, or give one to a crystal that really has none."}, "notes": ["The moments are spins alone, and a site's is that within a sphere whose radius is about 0.4 of its atom's shortest bond.", "The values with spin–orbit coupling rest on a further run, with no atom moved and the spins started along c. All the others leave it out. A small change in an actinide's spin doesn't show that the coupling matters little.", "In our tests, r²SCAN+U put plutonium's dihalides, Pu₂Cl₅ and Pu₂Br₅ 40 to 110 meV per atom below mixtures of the metal and the trihalide. That is doubtful, since a study of the phase diagram of Pu and PuCl₃ found no lower chloride (Los Alamos report LADC-5728).", "The moments on plutonium are the spins alone, without the orbital moment, which opposes the spin and is usually as large or larger. The real moments on plutonium, and their order, may be quite different, or they may vanish. With five 5f electrons plutonium's real moment is about 1 μB at most, and with six it is zero, so a larger spin here doesn't mean a larger real moment.", "The ground state's two gaps alone don't show whether spin–orbit coupling has inverted the bands.", "With spin–orbit coupling a gap in r²SCAN+U is usually too narrow, unless the bands are inverted, so it needn't be nearer the real one than the gap without."], "caution": "Some of these results are doubtful; see the notes after them.", "values": {"magnetic_order": "ferromagnetic", "kind_of_order_is_decided_in_this_method": false, "net_moment_μB_per_formula_unit": 6.0, "magnetisation_T": 0.21, "site_moments_μB": {"Pu": 5.46}, "with_spin_orbit": {"sizes_of_spin_moments_μB": {"Pu": 5.3}, "net_spin_moment_μB_per_formula_unit": 5.86}, "without_it_on_the_same_k_points": {"sizes_of_spin_moments_μB": {"Pu": 5.46}, "net_spin_moment_μB_per_formula_unit": 6.0}, "list_of_orders": [{"order": "parallel spins", "energy_meV_per_magnetic_atom": 0}, {"order": "spins opposed in 2/3 of the Pu–Pu pairs at 7.81 Å", "energy_meV_per_magnetic_atom": 0.6}, {"order": "spins opposed in 1/3 of the Pu–Pu pairs at 7.81 Å", "energy_meV_per_magnetic_atom": 0.7}, {"order": "spins opposed in all of the Pu–Pu pairs at 7.81 Å", "energy_meV_per_magnetic_atom": 0.8}]}, "structure": {"cell": {"a": 11.068}, "sites": [["Cs", "8c", 0.25, 0.25, 0.25], ["Ca", "4a", 0, 0, 0], ["Pu", "4b", 0.5, 0.5, 0.5], ["Cl", "24e", 0.244, 0, 0]], "relaxed_in": "r²SCAN+U (U = 1 eV on Pu)", "starting_structure": "a calculated one from the Alexandria database"}, "ground_state": {"method": "r²SCAN+U", "program": "dft", "energy_above_hull_meV_per_atom": 6}, "notes_on_the_results": {"notes": ["By their coarse meshes of k-points, the list's energies can be several meV off.", "The lowest calculated mixture of competing phases rests on the fitted energy of Pu, with which that metal's compounds can be off by 1 eV for each of its atoms. Alloys and other metal-rich compounds of Pu are left out in r²SCAN+U, and one of them might lower the mixture.", "The magnetic order is undecided, since the lowest states are too close to rank with confidence. One of them has opposed spins and no net moment, and the values are for another. The spins lie 7.8 Å or more apart and hardly couple, so they would be paramagnetic at all but the lowest temperatures.", "This is the lowest state found from four collinear starts. The list's distances and energies, per Pu, are from rougher runs with fewer k-points, on the structure relaxed from parallel spins. With the full k-points, and relaxed only where that promised a gain, the best other state lies 0.6 meV per Pu higher. The gap depends on the order: in r²SCAN+U and on the same k-points, another state, with opposed spins and no net moment, has a gap that is 0.06 eV wider.", "An order of the f orbitals strains the crystal by up to 0.3% and shifts atoms by up to 0.02 Å, which is averaged out in the structure that is given.", "The electrons with a U may settle in several states, and this is the lowest that a search found in this cell. The orbitals with a U have less symmetry than the starting structure, and the atoms were free to follow. A run that starts from free atoms' orbitals, with high parallel spins, ends instead in another insulating state. That lies 5 meV per atom above the lowest state that a search of the orbitals finds, with both on a starting guess that a learned potential had relaxed and DFT hadn't."]}}